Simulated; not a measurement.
{"formula": "Y3Cu", "space_group": "Cmcm", "property": "magnetic ground state among collinear orders", "method": {"name": "r²SCAN", "program": "dft", "known_error": "On metals with no moment on V to Ni or in an f shell in our tests, it told rightly whether a magnet has a net moment or is an antiferromagnet in 4 of 7, gave moments to 7 of 18 that have no magnetic order, and made weak magnets' moments several times too large. Its competing phases and elements may have used any of our builds. Put on one zero, their energies agreed within 0.13 meV per atom in nine of ten, but about one magnetic run in fifty ended in another state."}, "notes": ["The moments are spins alone, and a site's is that within a sphere whose radius is about 0.4 of its atom's shortest bond.", "A label such as Y1 counts that element's sites, in the structure's order.", "r²SCAN can give a metal moments that are too large, or that the real one lacks, and can choose the wrong order."], "caution": "Some of these results are doubtful; see the notes after them.", "values": {"magnetic_order": "antiferromagnetic", "kind_of_order_is_decided_in_this_method": true, "net_moment_μB_per_formula_unit": 0.0, "site_moments_μB": {"Y1": [0.23, -0.23], "Y2": [0.11, -0.11]}, "list_of_orders": [{"order": "the ground state's order (spins opposed in none of the Y1–Y1 pairs at 5.22 Å, none at 6.38 Å and all at 6.47 Å)", "energy_meV_per_magnetic_atom": -0.9}, {"order": "parallel spins", "energy_meV_per_magnetic_atom": 0}, {"order": "spins opposed in all of the Y2–Y2 pairs at 3.57 Å, none of the Y1–Y2 pairs at 3.66 Å, half of the Y1–Y1 pairs at 5.22 Å, half at 6.38 Å and all at 6.47 Å", "energy_meV_per_magnetic_atom": 7.1}]}, "structure": {"cell": {"a": 3.679, "b": 12.304, "c": 9.798}, "sites": [["Y", "4c", 0, 0.0769, 0.25], ["Y", "8f", 0, 0.3637, 0.0677], ["Cu", "4c", 0, 0.7589, 0.25]], "relaxed_in": "r²SCAN", "starting_structure": "a calculated one from the Alexandria database"}, "ground_state": {"method": "r²SCAN", "program": "dft", "energy_above_hull_meV_per_atom": 32}, "notes_on_the_results": {"notes": ["By their coarse meshes of k-points, the list's energies can be several meV off.", "Another structure of this formula, one from Alexandria in space group Pnma, lies 20 meV per atom below the crystal.", "Spins are parallel out to 5.25 Å, and opposed in half of the Y1–Y1 pairs at 6.42 Å and in all at 6.75 Å. The spins form (010) layers 1.9 to 4.3 Å apart, two up and two down.", "This is the lowest state found from 12 collinear starts. The list's distances and energies, per magnetic atom, are from rougher runs with fewer k-points, on the structure relaxed from parallel spins. With the two compared states relaxed and with the full k-points, this state lies 8.2 meV per magnetic atom below parallel spins. The list leaves out further states, from +13.1 up. The atoms that count as magnetic here are 1/3 of the Y."]}}